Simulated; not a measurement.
{"formula": "LiCoO2", "space_group": "R-3m", "property": "the optical frequencies, with the atoms that move in each", "method": {"name": "lattice dynamics at Γ, starting from the crystal as relaxed in HSE06+D3", "program": "our DFT code", "run_in": "HSE06+D3", "as_run": ["Our DFT code calculated the vibrations at Γ by perturbation theory in HSE06+D3, for the relaxed crystal."], "in_general": "The harmonic frequencies at the zone centre of the primitive cell are calculated in the ground state's own method and magnetic order, for a metal or an insulator. They leave out the longitudinal shift, anharmonicity and the rest of the zone, so they can't show that a crystal is stable. Against 15 or more crystals' measurements, r²SCAN's and HSE06's highest frequency was typically 2 or 3% off, more if soft. Our DFT code gives the force constants, or VASP the forces on displaced atoms, from which our own scripts take them. The scripts impose the crystal's symmetry and the acoustic sum rule, and find the modes."}, "notes": ["Our DFT code calculated the vibrations at Γ by perturbation theory in HSE06+D3, for the relaxed crystal."], "values": {"lowest_optical_vibration_at_Γ_in_cm⁻¹": 267, "highest_vibration_at_Γ_without_the_longitudinal_shift_in_cm⁻¹": 646}, "structure": {"cell": {"a": 2.774, "c": 13.759}, "sites": [["Li", "3a", 0, 0, 0], ["Co", "3b", 0, 0, 0.5], ["O", "6c", 0, 0, 0.2403]], "relaxed_in": "HSE06+D3", "starting_structure": "a measured one from the Crystallography Open Database"}, "notes_on_the_results": {"notes": ["Optical vibrations at Γ in cm⁻¹, each with the element that has the largest share of its kinetic energy: 267 (×2, 93% Li), 443 (87% Li), 537 (×2, 100% O), 585 (×2, 66% O), 643 (55% O), 646 (100% O). In a polar crystal these are the transverse frequencies.", "Each element's frequency in cm⁻¹, if one of its atoms moved in every primitive cell, all in step, with the other atoms held, as a root mean square over sites and directions: Li 331, Co 368 and O 532. That leaves out the forces between an atom and its own copies, the nearest 2.8 Å away, so an atom that moved alone could be far faster. The root mean square of all the frequencies at Γ, with the three acoustic ones as zero, is 450 cm⁻¹."]}, "run_times": {"this_calculation": ["Our DFT code, HSE06+D3 DFPT Γ-point phonons with their ground state (4 atoms, 500 k-points): 59 s on 16 vCPUs (Intel Xeon)."]}}